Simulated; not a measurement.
{"formula": "Sr2Ag5Ga2", "space_group": "P4/mmm", "property": "plasma frequency and Fermi velocity", "method": {"name": "r²SCAN", "program": "The DFT code and BoltzTraP2 26.3.1", "known_error": "In our tests on 28 metals, its plasma frequencies missed the measured ones by 13% in the median and were mostly too high, most of all in the magnets Fe and FeSn, at 1.7 and 2.6 times the measured."}, "notes": ["BoltzTraP2 interpolated the bands from 256 irreducible k-points. The sums over the Fermi surface are at 300 K, without spin–orbit coupling. The plasma frequency is Drude's, unscreened. All electrons are taken to have one mean free path λ, which isn't calculated. Correlations that make electrons heavier are left out."], "values": {"plasma_frequency_eV": 4.7, "rms_fermi_velocity_1e5_m_per_s": 6.8, "resistivity_times_mean_free_path_1e-16_ohm_m2": 16.7, "lowest_plasma_frequency_eV": 4.58, "highest_plasma_frequency_eV": 4.76, "resistivity_times_mean_free_path_along_best_axis_1e-16_ohm_m2": 16.7, "resistivity_times_mean_free_path_along_worst_axis_1e-16_ohm_m2": 16.7}, "structure": {"cell": {"a": 4.713, "c": 9.018}, "sites": [["Sr", "1a", 0, 0, 0], ["Sr", "1b", 0, 0, 0.5], ["Ag", "1c", 0.5, 0.5, 0], ["Ag", "4i", 0, 0.5, 0.2293], ["Ga", "2h", 0.5, 0.5, 0.3552]], "relaxed_in": "r²SCAN", "starting_structure": "a calculated one from the Alexandria database"}, "ground_state": {"method": "r²SCAN", "program": "dft", "energy_above_hull_meV_per_atom": 120, "magnetic_order": "none"}, "notes_on_the_results": {"notes": ["The plasma frequency is 4.76 eV in the ab plane and 4.58 along c, with a root mean square of 4.70. On their own k-mesh, these sums have 0.41 states per eV and atom at the Fermi level."]}, "run_times": {"this_property": ["r²SCAN single point with band energies (9 atoms, 216 k-points, bands at 50 k-points): 17 s on 4 vCPUs (AMD EPYC).", "r²SCAN single point with band energies, 4 runs (9 atoms, 216 k-points): from 9 s (bands at 108 k-points) to 34 s (bands at 256 k-points) on 16 vCPUs, summing to 81 s.", "BoltzTraP2, band interpolation and Boltzmann transport, 3 runs (9 atoms, 8 bands): from 11 s (50 irreducible k-points) to 15 s (108 irreducible k-points) on 4 vCPUs (AMD EPYC), summing to 37 s.", "Together these used 25 vCPU-minutes."]}}